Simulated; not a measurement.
{"formula": "Cs4PbBr6", "space_group": "R-3c", "property": "the electronic and static permittivities, Born charges and optical vibrations at Γ", "method": {"name": "the dielectric response, starting from the crystal as relaxed in r²SCAN0", "program": "our DFT code", "run_in": "r²SCAN0", "by_quantity": ["birefringence: r²SCAN0, of the electrons alone, at long wavelengths; in size", "refractive index: r²SCAN0, of the electrons alone, at long wavelengths"], "in_general": "Perturbation theory gives the electronic permittivity and, except in most magnets, the Born charges. Where it can't take the ground state's functional, another stands in. Harmonic vibrations give the ions' part. Against measurements, r²SCAN's electronic permittivity was typically 5% off (HSE06's 2%), at worst 31% high or 66% low, and the top frequency 3%. Across 120 crystals, r²SCAN's static permittivity was typically 4% off below 20, and 21% above. Our DFT code gives the electrons' response and force constants. A repeat uses VASP. Our own scripts take slopes where runs give only forces or Berry phases, impose symmetry and sum rules, find the modes, and apply Gonze and Lee's formulas.", "caveats": ["Our DFT code calculated the response to a field and the vibrations at Γ by perturbation theory in r²SCAN0, for the relaxed crystal. The force constants come from a coarser k-mesh than usual, and are corrected by the change that r²SCAN shows between the two. The field's k-mesh was a little too coarse. So the response is corrected by two thirds of the change that r²SCAN shows from that mesh to a converged one, since HSE06's electronic permittivity changed by about that share in our tests.", "Those differ slightly, which adds to the error of any difference between the runs, and can by itself fail a check."]}, "values": {"electronic_permittivity": 2.82, "static_permittivity": 7.8, "refractive_index": 1.678, "birefringence": 0.011, "lowest_optical_vibration_at_Γ_in_cm⁻¹": 20, "highest_vibration_at_Γ_without_the_longitudinal_shift_in_cm⁻¹": 124, "highest_vibration_at_Γ_with_the_longitudinal_shift_in_cm⁻¹": 128}, "structure": {"cell": {"a": 13.809, "c": 17.392}, "sites": [["Cs", "6a", 0, 0, 0.25], ["Cs", "18e", 0.3755, 0, 0.25], ["Pb", "6b", 0, 0, 0], ["Br", "36f", 0.0284, 0.1917, 0.3988]], "relaxed_in": "r²SCAN0", "starting_structure": "a measured one from the Crystallography Open Database"}, "notes_on_the_results": {"notes": ["Our DFT code calculated the response to a field and the vibrations at Γ by perturbation theory in r²SCAN0, for the relaxed crystal. The force constants come from a coarser k-mesh than usual, and are corrected by the change that r²SCAN shows between the two. The field's k-mesh was a little too coarse. So the response is corrected by two thirds of the change that r²SCAN shows from that mesh to a converged one, since HSE06's electronic permittivity changed by about that share in our tests. Uncorrected, its mean is 2.80.", "Electronic permittivity ε∞, with the ions held: 2.80 in the plane of a and b and 2.84 along c, with a mean of 2.82. Well below the gap and above the vibrations, the mean gives a refractive index of 1.678, and the birefringence is 0.011, with the higher index for a field along c.", "Born charges in e, as means over directions: Cs1 +1.21 (principal values +0.96, +0.96 and +1.72), Cs2 +1.28 (principal values +1.08, +1.23 and +1.53), Pb +3.06, Br −1.35 (principal values −2.10, −1.00 and −0.95).", "Static permittivity, with the ions free and the cell held: 7.76 in the plane of a and b and 7.97 along c, with a mean of 7.83. Of the 5.01 that the ions add to the mean, 1.09 comes from the vibration at 84 cm⁻¹ (kinetic energy 56% Br, 28% Pb and 16% Cs), 1.09 from that at 88 cm⁻¹ (46% Br and 45% Pb) and 0.84 from that at 65 cm⁻¹ (62% Br and 30% Cs). The lowest vibration that adds 0.1 or more is at 38 cm⁻¹ (62% Cs and 29% Br), and adds 0.13. The polar vibrations' mean frequency, weighted by what each adds and taken over inverse squares, is 63 cm⁻¹.", "Optical vibrations at Γ, without the longitudinal shift, run from 20 to 124 cm⁻¹, and number 63. The lowest one's kinetic energy is 66% Cs and 34% Br, and the highest one's 100% Br. With the field that a long polar wave brings, the highest frequency in any direction is 128 cm⁻¹, and that vibration's kinetic energy is 59% Br, 25% Pb and 16% Cs."]}, "run_times": {"this_calculation": ["Our DFT code, r²SCAN0 DFPT Γ-point phonons with their ground state (22 atoms, 4 k-points): 14 min on 32 vCPUs (Intel Xeon).", "Our DFT code, r²SCAN DFPT Γ-point phonons with their ground state, 2 runs (22 atoms): 25 s (4 k-points) and 86 s (3×3×3 k-mesh) on 16 vCPUs.", "Our DFT code, r²SCAN0 single point (22 atoms, 4 k-points): 13 s on 16 vCPUs (AMD EPYC).", "Our DFT code, r²SCAN0 DFPT permittivity and Born charges with their ground state (22 atoms, 4 k-points): 2.1 min on 32 vCPUs (AMD EPYC).", "Our DFT code, r²SCAN DFPT permittivity and Born charges with their ground state (22 atoms, 4 k-points): 54 s on 16 vCPUs (Intel Xeon).", "Our DFT code, r²SCAN DFPT permittivity and Born charges with their ground state (22 atoms, 3×3×3 k-mesh, 3×3×3 k-mesh for the density and further k-points of its own for the field's response): 33 s on 16 vCPUs (AMD EPYC).", "Together these used 9.3 vCPU-hours."]}}